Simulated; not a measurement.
{"compound": "Zr2(dmap)2(OiPr)6", "formula": "C28H66N2O8Zr2", "g_per_mol": 741.3, "ligands_with_charges_guessed_from_their_bond_lengths": {"dmap": "CN(C)CC(C)[O-], bound by 1 N and 1 O to 2 metal atoms", "OiPr": "CC(C)[O-], bound 5 by 1 O, 1 by 1 O to 2 metal atoms"}, "crystal": "The start is a measured structure (at 203 K, Fleeting et al., 1999, doi:10.1039/a901666j; COD 7027342). Some of its sites were disordered, and only one of each was kept. As it's used here, it's in P-1 and is made of molecules, with 2 C28H66N2O8Zr2 in a primitive cell.", "method": "Plane-wave PAW DFT in VASP 6.6.1, at 520 eV, without spin–orbit coupling. rev-vdW-DF2 relaxed the crystal, with its cell and in its starting symmetry unless a mode at Γ proved clearly unstable, and the free molecule. r²SCAN-D4, r²SCAN+rVV10 and, in all but the dearest crystals, PBE0-D4 are single points on those structures. The compound is taken to stay this crystal and to evaporate whole: melting, other crystal forms, the loss of a ligand and decomposition weren't calculated, so a value doesn't show that it can be sublimed. Each molecule is in a cube that keeps it over 9 Å from its images, with a dipole correction. The crystal's k-mesh is 2×2×1 for its energies, in a primitive cell of 10.0×12.3×17.5 Å, and repeats over at least 10.5 Å for its relaxation. PBE0's exact exchange is cut off at 7 Å in both phases. No other size of molecule was tried in the vapour. Its vibrations weren't calculated, so it has no vapour pressure, and the crystal's stability is untested.", "known_errors": ["In a check against measurements, rev-vdW-DF2 met our marks for enthalpies and temperatures, but missed our mark for changes between like compounds. They're mostly halides, carbonyls, cyclopentadienyls and β-diketonates, with no amide or alkoxide. Some vibrations, single points and gases' shapes were redone after its first scores.", "On 69 measured crystals the enthalpy's mean error was 13% in rev-vdW-DF2, 13% in r²SCAN-D4, 19% in r²SCAN+rVV10 and 11% in PBE0-D4, with biases of +8%, +3%, +17% and +3%. Part of that is the measurements', as two of one compound differ by 13% on average, in the 39 that have several. In rev-vdW-DF2 the change between 92 like pairs was off by 14 kJ/mol (81% of its mean size), with the right sign in 40 of the 53 changes of 10 kJ/mol or more.", "On 29, the kelvins at which a measured pressure is reached were off by 8%, 12%, 8% and 12%, in that order of methods, and the pressures by a mean 1.0, 1.6, 1.0 and 1.7 powers of ten. For the 16 metal-organics, hypothetical packings included, log10 of the calculated pressure over the measured one averaged +1.2, +1.9, +0.1 and +2.4, and 9 M(acac)3's entropies of sublimation were 12 to 20% too high, which r²SCAN+rVV10's high enthalpies offset.", "Hypothetical packings were off by 24% in 25 enthalpies and 15% in 6 temperatures, in rev-vdW-DF2. The worst temperature, ZrBr4's, was off by -44%.", "A second DFT program, our DFT code, repeated 44 early crystals' static energies on the same structures. It differed by a mean 1.5% in r²SCAN+rVV10, but was always lower in rev-vdW-DF2: by 4 to 7% for compounds with carbon, and by up to 18% for halides.", "In small crystals, 680 eV (six tested) or finer grids (five) moved the static energies by 0.6% at most. Another 3 Å on the least vacuum and the mesh's least repeat (eleven) moved them by up to 0.3%, or 2% in SbI3. A larger cell for the vibrations moved six crystals' entropies by up to 1.6%, and their lowest optical modes by up to 7%, but in 39 whose first cell had forces of over 0.04 eV/Å it moved the entropy by up to 6%, and in 17 of those a low mode by 10 to 58%. ", "For a random 30 early molecules of over 35 atoms, a longer search of the gas's shapes, from another seed, gained at most 0.6 kJ/mol (0.3% of the static energy). "], "spin": {"net_unpaired_electrons": "0", "about": "No other spin of the crystal's own molecule was calculated. The monomer's spin was chosen separately."}, "sublimation": [{"change": "Zr2(dmap)2(OiPr)6, crystal → Zr2(dmap)2(OiPr)6, gas", "static_energy_kJ_per_mol": {"rev-vdW-DF2": 163.5, "r²SCAN-D4": 140.0, "r²SCAN+rVV10": 171.1, "PBE0-D4": 129.2, "range": "41.9 kJ/mol, 28% of their mean size"}, "enthalpy_at_298_K_kJ_per_mol_guessed_as_2RT_less": {"rev-vdW-DF2": 158.6, "r²SCAN-D4": 135.1, "r²SCAN+rVV10": 166.2, "PBE0-D4": 124.3, "range": "41.9 kJ/mol, 29% of their mean size"}}, {"change": "1/2 Zr2(dmap)2(OiPr)6, crystal → ZrC14H33NO4 (the monomer), gas", "static_energy_kJ_per_mol": {"rev-vdW-DF2": 165.2, "r²SCAN-D4": 153.7, "r²SCAN+rVV10": 179.5, "PBE0-D4": 136.3, "range": "43.2 kJ/mol, 27% of their mean size"}, "enthalpy_at_298_K_kJ_per_mol_guessed_as_2RT_less": {"rev-vdW-DF2": 160.2, "r²SCAN-D4": 148.7, "r²SCAN+rVV10": 174.5, "PBE0-D4": 131.4, "range": "43.1 kJ/mol, 28% of their mean size"}}], "parts_of_the_first_static_energy_kJ_per_mol": {"parting_the_rigid_molecules_in_rev-vdW-DF2": 169.9, "their_relaxing_in_the_gas_in_rev-vdW-DF2": -6.4, "the_D4_term_of_r²SCAN-D4": 104.4, "the_D4_term_of_PBE0-D4": 159.2}, "in_rev-vdW-DF2": {"mean_bonds_Å": {"measured": {"Zr–O": 2.095, "Zr–N": 2.515, "Zr to Zr (bridged, and perhaps no bond)": 3.294}, "relaxed_crystal": {"Zr–O": 2.113, "Zr–N": 2.538, "Zr to Zr (bridged, and perhaps no bond)": 3.298}, "gas": {"Zr–O": 2.115, "Zr–N": 2.532, "Zr to Zr (bridged, and perhaps no bond)": 3.298}}, "crystal": {"density_g_per_cm3": 1.338, "short_contacts_between_molecules_Å": {"H···H": 2.07, "C···H": 2.87, "C···C": 3.65}, "space_group": "P-1", "hall_symbol": "-P 1", "cell_Å_and_degrees": [10.0, 12.329, 17.303, 99.397, 104.009, 112.049], "fractional_sites": "Zr 0.9874 0.0654 0.2537; Zr 0.0559 0.3418 0.2356; O 0.1714 0.0424 0.3031; O 0.8741 0.9242 0.1532; O 0.8714 0.0050 0.3263; O 0.9367 0.4249 0.2724; O 0.2014 0.4560 0.1926; O 0.1041 0.1910 0.1828; O 0.8530 0.1662 0.2083; O 0.0935 0.2581 0.3337; N 0.8731 0.2996 0.0953; N 0.2599 0.4984 0.3714; C 0.1820 0.8935 0.3759; C 0.3927 0.1086 0.4243; C 0.6423 0.7750 0.0465; C 0.8439 0.7171 0.1226; C 0.7051 0.8102 0.3316; C 0.6636 0.9975 0.3757; C 0.7745 0.3468 0.3532; C 0.8184 0.5479 0.3201; C 0.2873 0.6555 0.1695; C 0.4178 0.5191 0.1430; C 0.3771 0.2480 0.2143; C 0.1807 0.0564 0.1044; C 0.5823 0.0356 0.1423; C 0.1105 0.2498 0.4752; C 0.2717 0.0034 0.3494; C 0.8132 0.8159 0.0890; C 0.7813 0.9478 0.3715; C 0.8044 0.4194 0.2906; C 0.2669 0.5241 0.1423; C 0.2190 0.1876 0.1482; C 0.7323 0.1123 0.1306; C 0.1861 0.3129 0.4183; C 0.8641 0.4118 0.0806; C 0.9170 0.2430 0.0295; C 0.2591 0.6192 0.3819; C 0.4144 0.5125 0.3751; C 0.7212 0.2140 0.0941; C 0.2165 0.4469 0.4377; H 0.0976 0.8179 0.3211; H 0.1199 0.9188 0.4150; H 0.2591 0.8612 0.4118; H 0.3372 0.1376 0.4662; H 0.4553 0.1872 0.4041; H 0.4762 0.0812 0.4595; H 0.6232 0.8445 0.0187; H 0.5828 0.7626 0.0926; H 0.5910 0.6883 0.9969; H 0.9677 0.7488 0.1529; H 0.8006 0.6324 0.0722; H 0.7867 0.6964 0.1690; H 0.7924 0.7764 0.3309; H 0.6337 0.7898 0.2668; H 0.6326 0.7616 0.3652; H 0.7204 0.0966 0.4057; H 0.5926 0.9529 0.4113; H 0.5882 0.9807 0.3125; H 0.6637 0.3331 0.3614; H 0.8648 0.3962 0.4143; H 0.7732 0.2572 0.3316; H 0.8413 0.5981 0.2740; H 0.9128 0.5993 0.3794; H 0.7118 0.5447 0.3295; H 0.3306 0.7076 0.1277; H 0.3702 0.7025 0.2327; H 0.1778 0.6573 0.1694; H 0.4005 0.4239 0.1241; H 0.5043 0.5637 0.2054; H 0.4635 0.5660 0.0996; H 0.4088 0.3445 0.2427; H 0.4638 0.2437 0.1864; H 0.3775 0.1999 0.2627; H 0.1891 0.0041 0.1499; H 0.2607 0.0550 0.0705; H 0.0635 0.0108 0.0599; H 0.5919 0.9605 0.1662; H 0.4863 0.9963 0.0830; H 0.5562 0.0920 0.1872; H 0.0880 0.1531 0.4590; H 0.0002 0.2542 0.4685; H 0.1850 0.2934 0.5404; H 0.3311 0.9749 0.3090; H 0.8712 0.8337 0.0419; H 0.8570 0.9677 0.4361; H 0.7044 0.3713 0.2326; H 0.1882 0.4829 0.0768; H 0.2194 0.2392 0.1012; H 0.7589 0.0520 0.0880; H 0.2959 0.3055 0.4267; H 0.8436 0.4585 0.1332; H 0.7703 0.3897 0.0225; H 0.9723 0.4733 0.0756; H 0.9256 0.1606 0.0410; H 0.0292 0.3072 0.0304; H 0.8318 0.2190 0.9675; H 0.2882 0.6558 0.3314; H 0.3435 0.6833 0.4422; H 0.1442 0.6097 0.3786; H 0.4417 0.5471 0.3236; H 0.4196 0.4242 0.3689; H 0.5004 0.5775 0.4348; H 0.6390 0.1769 0.0298; H 0.6797 0.2664 0.1320; H 0.1100 0.4533 0.4390; H 0.3057 0.5007 0.4993"}, "gas": {"Zr2(dmap)2(OiPr)6": {"search": "The learned potential OrbMol-v2 relaxed 40 shaken starts, with any groups turned, and no other isomer tried. DFT relaxed the shape that it has in the crystal's start, and the potential's lowest. They ended within 0.3 kJ/mol.", "ligand_atoms_at_bonding_distance": "Zr has 6 O; Zr has 2 N and 5 O", "dipole_D": 4.36, "structure_Å": "Zr 1.009 0.742 1.143; Zr -0.982 -0.634 -1.097; O 0.061 1.530 2.687; O 2.173 2.216 0.538; O 2.340 -0.318 2.113; O -0.643 -2.467 -1.797; O -2.632 -0.023 -2.052; O -0.691 1.369 -0.294; O 1.201 -0.364 -0.798; O -0.430 -0.960 0.980; N 0.096 0.060 -3.258; N -2.821 -1.836 0.200; C 1.047 1.803 4.868; C -1.424 1.349 4.576; C 4.375 2.975 -0.065; C 3.113 3.964 1.893; C 4.502 -0.126 3.138; C 3.704 -2.299 2.109; C 1.076 -3.860 -0.815; C -0.633 -4.793 -2.441; C -4.236 -0.646 -3.759; C -4.557 1.425 -2.359; C -2.494 2.704 0.658; C -0.460 3.796 -0.334; C 3.486 -0.508 -1.590; C -0.225 -2.410 2.924; C -0.182 2.018 3.984; C 3.004 3.348 0.498; C 3.300 -1.026 2.852; C 0.199 -3.577 -2.034; C -3.535 0.488 -3.006; C -1.408 2.601 -0.412; C 2.096 0.079 -1.809; C -1.153 -1.641 1.992; C -0.506 -0.627 -4.417; C -0.003 1.521 -3.447; C -3.565 -2.780 -0.649; C -3.762 -0.856 0.772; C 1.517 -0.345 -3.149; C -2.125 -2.569 1.276; H 1.926 2.294 4.425; H 1.262 0.725 4.954; H 0.885 2.213 5.878; H -1.247 0.267 4.696; H -2.291 1.489 3.913; H -1.669 1.773 5.563; H 4.275 2.542 -1.072; H 4.857 2.228 0.586; H 5.030 3.859 -0.129; H 2.112 4.200 2.286; H 3.711 4.889 1.875; H 3.593 3.247 2.580; H 4.182 0.784 3.666; H 4.978 0.174 2.189; H 5.251 -0.647 3.756; H 2.818 -2.914 1.891; H 4.410 -2.898 2.707; H 4.186 -2.040 1.152; H 1.829 -4.632 -1.044; H 0.457 -4.224 0.022; H 1.584 -2.940 -0.491; H -1.280 -4.551 -3.297; H -1.272 -5.118 -1.603; H 0.018 -5.636 -2.720; H -4.808 -0.249 -4.613; H -4.942 -1.172 -3.096; H -3.507 -1.380 -4.134; H -4.057 2.238 -1.815; H -5.194 0.872 -1.650; H -5.210 1.869 -3.127; H -3.239 1.905 0.537; H -3.018 3.672 0.589; H -2.035 2.616 1.654; H -0.004 3.860 0.666; H -1.011 4.730 -0.531; H 0.353 3.708 -1.069; H 3.866 -0.197 -0.606; H 4.191 -0.157 -2.362; H 3.446 -1.609 -1.617; H 0.466 -1.716 3.424; H 0.373 -3.139 2.355; H -0.806 -2.945 3.693; H -0.378 3.111 3.912; H 2.542 4.101 -0.179; H 2.846 -1.319 3.827; H 0.870 -3.332 -2.889; H -2.972 1.090 -3.756; H -1.895 2.607 -1.409; H 2.179 1.185 -1.768; H -1.714 -0.900 2.599; H -0.518 -1.709 -4.230; H 0.072 -0.414 -5.338; H -1.535 -0.280 -4.559; H 0.444 2.038 -2.591; H -1.059 1.810 -3.514; H 0.516 1.828 -4.377; H -4.064 -2.223 -1.451; H -4.326 -3.327 -0.056; H -2.863 -3.491 -1.100; H -4.256 -0.322 -0.048; H -3.224 -0.128 1.391; H -4.526 -1.364 1.396; H 2.100 0.079 -3.994; H 1.555 -1.443 -3.222; H -1.555 -3.384 0.801; H -2.856 -3.015 1.983"}, "ZrC14H33NO4 (the monomer)": {"search": "The learned potential OrbMol-v2 relaxed 56 shaken starts, with its groups turned and its ligands swung about the metal. DFT relaxed the shape that it has in the crystal's start, and the potential's lowest. The second ended lower, by 3.9 kJ/mol.", "net_unpaired_electrons": 0, "ligand_atoms_at_bonding_distance": "Zr has 1 N and 4 O", "dipole_D": 1.99, "structure_Å": "Zr 0.158 -0.009 0.083; O -0.933 -0.172 -1.547; O 0.349 -1.704 1.096; O -0.952 1.034 1.297; O 1.705 1.277 -0.092; N 1.958 -1.079 -1.314; C -3.271 -0.767 -1.489; C -2.478 1.438 -2.453; C -0.007 -1.780 3.482; C -1.635 -2.846 1.864; C -1.155 3.367 1.832; C -3.095 1.757 2.112; C 2.930 2.571 -1.728; C -2.160 -0.040 -2.243; C -0.174 -2.500 2.146; C -1.581 1.942 2.177; C 2.771 1.233 -1.016; C 1.448 -2.075 -2.268; C 2.979 -1.698 -0.451; C 2.497 0.103 -2.019; H -4.222 -0.718 -2.041; H -3.416 -0.304 -0.499; H -3.007 -1.825 -1.342; H -1.656 1.936 -2.987; H -2.607 1.934 -1.477; H -3.404 1.566 -3.037; H -0.586 -0.843 3.476; H 1.052 -1.532 3.654; H -0.359 -2.407 4.317; H -1.731 -3.342 0.886; H -2.242 -1.925 1.847; H -2.042 -3.517 2.637; H -0.059 3.452 1.853; H -1.581 4.089 2.546; H -1.502 3.628 0.819; H -3.462 1.990 1.100; H -3.603 2.422 2.828; H -3.367 0.717 2.349; H 3.133 3.365 -0.996; H 2.002 2.825 -2.265; H 3.762 2.542 -2.452; H -2.034 -0.520 -3.237; H 0.412 -3.443 2.176; H -1.240 1.708 3.207; H 3.714 1.017 -0.469; H 0.990 -2.904 -1.708; H 2.262 -2.478 -2.903; H 0.679 -1.612 -2.900; H 3.854 -2.025 -1.049; H 2.534 -2.561 0.061; H 3.313 -0.985 0.314; H 1.721 0.438 -2.728; H 3.409 -0.158 -2.597"}}}, "run_times": ["r²SCAN single point on a molecule, to choose its spin, in VASP (106 atoms): 124 s on 32 vCPUs (AMD EPYC).", "rev-vdW-DF2 relaxation of a crystal and its cell in VASP (212 atoms): 1,970 s on 32 vCPUs (AMD EPYC).", "single points on a crystal, up to r²SCAN+rVV10, in VASP (212 atoms): 1,862 s on 32 vCPUs (AMD EPYC).", "single points on a crystal, up to PBE0, in VASP (212 atoms): 7,387 s on 32 vCPUs (AMD EPYC).", "rev-vdW-DF2 single point on a molecule in its crystal's shape, in VASP (106 atoms): 202 s on 32 vCPUs (AMD EPYC).", "a search of a molecule's shapes, with the learned potential OrbMol-v2, 3 runs (53 to 106 atoms): 348 to 825 s each on 8 vCPUs (AMD EPYC).", "rev-vdW-DF2 relaxation of a molecule in VASP, 2 runs (106 atoms): 1,487 to 1,675 s each on 32 vCPUs (AMD EPYC).", "single points on a molecule, up to r²SCAN+rVV10, in VASP (106 atoms): 734 s on 32 vCPUs (Intel Xeon).", "single points on a molecule, up to PBE0, in VASP (106 atoms): 2,928 s on 32 vCPUs (AMD EPYC).", "r²SCAN single point on a molecule, to choose its spin, in VASP (53 atoms): 81 s on 16 vCPUs (AMD EPYC).", "rev-vdW-DF2 relaxation of a molecule in VASP, 2 runs (53 atoms): 818 to 2,399 s each on 16 vCPUs (AMD EPYC).", "single points on a molecule, up to r²SCAN+rVV10, in VASP (53 atoms): 2,241 s on 16 vCPUs (AMD EPYC).", "single points on a molecule, up to PBE0, in VASP (53 atoms): 582 s on 16 vCPUs (AMD EPYC)."]}